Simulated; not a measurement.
{"formula": "Fe(NH3)2PO4", "space_group": "Pnma", "property": "Bader charges", "method": {"name": "r²SCAN+U (U = 2.5 eV on Fe), with Bader's analysis of the density", "program": "our DFT code", "known_error": "In our tests on over 100 crystals, our DFT code's and VASP's mean charges of an element differed by 0.01 e in the median, and by about 0.3 e at most, in perchlorates, where our DFT code's match a calculation with all the electrons."}, "notes": ["A Bader charge is not an oxidation state: in a salt it's usually smaller, and in an alloy it also counts how the atoms share the space.", "Our own script averages the atoms' charges, and gives any maximum of the density on a bond between two like atoms of a non-metal or metalloid to those atoms.", "The remaining notes are on the crystal's structure and ground state.", "In our tests on oxides, the gap in r²SCAN with a U missed measured ones by 0.5 eV on average, and was about as often too wide as too narrow.", "r²SCAN+U can choose the wrong magnetic order, or give one to a crystal that really has none."], "values": {"mean_charges_e": {"Fe": 1.99, "P": 3.88, "O": -1.52, "N": -1.2, "H": 0.44}, "mean_basin_volumes_Å3": {"Fe": 7.7, "P": 2.8, "O": 15.3, "N": 15.1, "H": 3.4}}, "structure": {"cell": {"a": 10.237, "b": 6.389, "c": 7.533}, "sites": [["Fe", "4c", 0.1561, 0.25, 0.0917], ["P", "4c", 0.3395, 0.25, 0.4597], ["O", "4c", 0.2173, 0.25, 0.3414], ["O", "4c", 0.4638, 0.25, 0.3425], ["O", "8d", 0.1619, 0.5592, 0.0842], ["N", "4c", 0.0993, 0.25, 0.814], ["N", "4c", 0.3517, 0.25, 0.9853], ["H", "4c", 0.1763, 0.25, 0.729], ["H", "4c", 0.4172, 0.25, 0.0875], ["H", "8d", 0.0437, 0.1211, 0.7908], ["H", "8d", 0.1353, 0.6212, 0.4081]], "relaxed_in": "r²SCAN+U (U = 2.5 eV on Fe)", "starting_structure": "a calculated one from the Materials Project"}, "ground_state": {"method": "r²SCAN+U", "program": "our DFT code", "energy_above_hull_meV_per_atom": 0, "magnetic_order": "antiferromagnetic"}, "run_times": {"this_property": ["Our DFT code, r²SCAN+U single point with Bader charges (112 atoms, 48 k-points, spin-polarised): 2.8 min on 16 vCPUs (AMD EPYC)."]}}